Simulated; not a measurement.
{"formula": "Cu2InGaO4", "space_group": "P-3m1", "property": "surface energy and band edges", "of": {"face": "(1 0 -1 0)", "termination": "CuO2, with InGa at 0.91 Å beneath it as cut"}, "method": {"name": "r²SCAN on a slab, with HSE06 for the band edges that are marked so", "program": "dft", "known_error": "In our tests on ten faces, ionisation energies were on average 0.4 eV off in HSE06 and 0.8 in r²SCAN, and up to 1.1 and 1.7 too low (MgO), and seven faces' affinities 0.3 and 0.4 eV off on average, and up to 0.9 and 1.2; the surface energy is untested."}, "notes": ["The cut breaks 5.5 Ga–O (2.04 Å) and 5.5 In–O (2.14 Å) bonds per nm², for the two new faces together.", "The slab is bare and stoichiometric. A learned potential (PET-OMat) chose its cut and starting positions, from which r²SCAN relaxed it, with its middle held. A reconstruction may have been missed.", "The remaining notes are on the crystal's structure and ground state.", "r²SCAN binds monovalent Cu in oxides too weakly against divalent Cu and the metal, by about 0.1 eV for each Cu atom in our test against measurement. So it makes Cu₂O unstable against CuO and Cu, though the real one is stable.", "r²SCAN puts Cu's and Ag's filled d levels too high, so such a compound's gap is typically 0.8 to 1.5 eV too narrow, and can close."], "values": {"surface_energy_J_per_m2": 0.66, "ionisation_energy_eV": 5.07, "electron_affinity_eV": 4.27, "ionisation_energy_hse06_eV": 5.79, "electron_affinity_hse06_eV": 3.92, "gap_at_face_eV": 0.8, "tensile_surface_stress_averaged_over_directions_N_per_m": 2.0, "outer_atoms_move_out_from_slab_middle_A": {"Cu": -0.14, "O": {"least": -0.36, "greatest": 0.25}}}, "structure": {"cell": {"a": 3.132, "c": 11.548}, "sites": [["Cu", "2d", "1/3", "2/3", 0.2584], ["In", "1a", 0, 0, 0], ["Ga", "1b", 0, 0, 0.5], ["O", "2d", "1/3", "2/3", 0.0992], ["O", "2d", "1/3", "2/3", 0.4177]], "relaxed_in": "r²SCAN", "starting_structure": "a calculated one from the Open Quantum Materials Database", "slab": {"atoms": 48, "thickness_A": 16.3, "surface_cell": {"a": 3.13, "b": 11.55, "gamma": 90.0}}}, "ground_state": {"method": "r²SCAN", "program": "dft", "energy_above_hull_meV_per_atom": 66, "magnetic_order": "none"}, "run_times": {"this_property": ["The learned potential PET-OMat, first guess at the structure, which DFT may not use (8 atoms): 7 s on 4 vCPUs (AMD EPYC).", "The learned potential PET-OMat, screening and relaxations of candidate slabs, 3 runs (at most 128 atoms): from 91 s (1 face) to 6.8 min (13 faces) on 16 vCPUs (AMD EPYC), summing to 10 min.", "r²SCAN relaxation in a fixed cell, 7 runs (cell with vacuum): from 26 s (32 atoms, 16 k-points, 4 steps) to 1.8 min (96 atoms, 24 k-points, 5 steps) on 16 vCPUs, summing to 7.3 min.", "r²SCAN single point, 10 runs: from 12 s (32 atoms, 27 k-points, cell with vacuum) to 3.3 min (96 atoms, 45 k-points, cell with vacuum) on 16 vCPUs, summing to 8.8 min.", "r²SCAN single point, 2 runs: 20 s (8 atoms, 351 k-points) and 51 s (32 atoms, 12 k-points, cell with vacuum) on 4 vCPUs (Intel Xeon).", "r²SCAN single point with band energies, 2 runs (cell with vacuum): 59 s (48 atoms, 27 k-points, bands at 23 k-points) and 2.9 min (96 atoms, 15 k-points, bands at 17 k-points) on 16 vCPUs (Intel Xeon).", "r²SCAN single point with band energies (8 atoms, 225 k-points, bands at 1 k-point): 6 s on 4 vCPUs (Intel Xeon).", "HSE06 single point with band energies (8 atoms, 225 k-points, bands at 3 k-points): 25 s on 16 vCPUs (AMD EPYC).", "HSE06 single point, 3 runs (cell with vacuum): from 68 s (32 atoms, 12 k-points) to 5.1 min (64 atoms, 8 k-points) on 16 vCPUs (AMD EPYC), summing to 8.7 min.", "Together these used 11 vCPU-hours.", "These runs were for 3 cuts of its faces together."]}}